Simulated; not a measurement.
{"formula": "K3P2", "space_group": "C2/c", "property": "relaxed structure and formation energy", "method": {"name": "r²SCAN+rVV10", "program": "dft", "known_error": "On compounds with a large volume per atom in our tests, it missed measured formation enthalpies by 0.06 eV per atom and volumes by 1.7% on average. Its competing phases and elements may have used any of our builds. Put on one zero, their energies agreed within 0.13 meV per atom in nine of ten, but about one magnetic run in fifty ended in another state."}, "notes": ["The hull is built from a list of measured and predicted phases of these elements, in the same method. Most of those were relaxed by a learned potential and then loosely by DFT, which in a few left the potential's cell as it was.", "The states at the Fermi level are averaged over about 0.1 eV.", "A label such as K1 counts that element's sites, in the structure's order.", "The formation energy is relative to bcc K and black P (measured enthalpies usually start from red P or else from white P, which lies higher).", "Our list of phases has no other structure of this formula, so none was compared."], "caution": "Some of these results are doubtful; see the notes after them.", "values": {"formation_energy_eV_per_atom": -0.465, "energy_above_hull_meV_per_atom": 39, "cohesive_energy_eV_per_atom": 2.44, "band_gap_eV": 0.0, "states_at_fermi_level_per_eV_per_atom": 0.68, "unenhanced_sommerfeld_coefficient_mJ_per_K2_per_mol_of_atoms": 1.59, "density_g_per_cm3": 2.03, "volume_Å3_per_atom": 29.34, "magnetic_order": "ferromagnetic", "kind_of_order_is_decided_in_this_method": false, "net_moment_μB_per_formula_unit": 0.99, "dimensions_of_bonding": 3, "is_polar": false, "nearest_neighbours_Å": {"P–P": 2.17, "K–P": 3.25, "K–K": 3.35}, "neighbours": {"K1": "8 K at 3.35 to 4.06 Å and 6 P (4 at 3.47 and 2 at 3.55 Å)", "K2": "6 P at 3.25 to 3.47 Å and 6 K at 3.35 to 4.06 Å", "P": "1 P at 2.17 Å and 9 K at 3.25 to 3.55 Å"}, "lowest_mixture_of_other_formulas": [{"formula": "K5P4", "space_group": "C2/m", "share_of_atoms": 0.771, "formation_energy_eV_per_atom": -0.547, "structure_is_by_analogy": true}, {"formula": "K3P", "space_group": "P6_3/mmc", "share_of_atoms": 0.229, "formation_energy_eV_per_atom": -0.36, "structure_is_from": "the Materials Project"}], "energy_above_that_mixture_meV_per_atom": 39}, "structure": {"cell": {"a": 8.426, "b": 8.517, "c": 8.439, "beta": 104.31}, "sites": [["K", "4e", 0, 0.1671, 0.25], ["K", "8f", 0.2163, 0.4582, 0.9855], ["P", "8f", 0.0827, 0.22, 0.6696]], "relaxed_in": "r²SCAN+rVV10", "before_relaxation": {"source": "a guess, made by putting other elements into a structure that a learned potential had relaxed, and scaling its cell", "space_group": "C2/c", "cell": {"a": 8.61, "b": 8.951, "c": 8.608, "beta": 105.76}, "sites": [["K", "4e", 0, 0.1689, 0.25], ["K", "8f", 0.2082, 0.4546, 0.9706], ["P", "8f", 0.0745, 0.1981, 0.6777]]}}, "notes_on_the_results": {"notes": ["DFT reaches this structure both by itself and after a learned potential has taken the relaxation's first steps. No distortion of lower symmetry was looked for, except any that an order of spins or orbitals brings, so the crystal may be unstable against one.", "The magnetic order is undecided, since a rougher run with opposed spins, which are slight within the atomic spheres, ended near or below parallel spins and wasn't followed up. DFT often gives a metal weak moments that the real one lacks, so this one's may not be real."]}, "run_times": {"relaxation_and_ground_state": ["The learned potential PET-MAD, first guess at the structure, which DFT may not use (10 atoms): 11 s on 4 vCPUs (AMD EPYC).", "r²SCAN+rVV10 single point, 2 runs (10 atoms, spin-polarised): 10 s (32 k-points) and 12 s (36 k-points) on 4 vCPUs (Intel Xeon).", "r²SCAN+rVV10 single point, 15 runs: from 6 s (10 atoms, 147 k-points, light settings) to 29 s (10 atoms, 288 k-points, spin-polarised) on 16 vCPUs (Intel Xeon), summing to 4.0 min.", "r²SCAN+rVV10 relaxation, 3 runs (10 atoms): from 12 s (50 k-points, spin-polarised, 4 steps) to 26 s (288 k-points, 5 steps) on 16 vCPUs (Intel Xeon), summing to 58 s.", "r²SCAN+rVV10 single point with band energies, 2 runs (10 atoms, 288 k-points, spin-polarised): 15 s (bands at 16 k-points) and 23 s (bands at 222 k-points) on 16 vCPUs (AMD EPYC).", "Together these used 91 vCPU-minutes."]}}